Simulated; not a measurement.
{"formula": "SiO2", "space_group": "P2_1/c", "property": "orbital make-up of the electronic states", "method": {"name": "r²SCAN, with Löwdin's projections of the states", "program": "our DFT code", "known_error": "In our tests on 61 crystals, our DFT code and VASP agreed within 0.05 eV on a centre and 1 point on a share nine times in ten, but another choice of orbitals often changes a share by 10 to 60% of itself, and typically moves a centre by 0.1 eV, or by 0.3 for an early metal's d and 0.7 for a metal's p."}, "notes": ["Our DFT code projects the states on free atoms' orbitals, made orthogonal by Löwdin's method, and our own script averages over energy, so counts and shares are approximate.", "A shell's centre is the mean energy of the middle 80% of its filled states, over all its element's atoms, and its marks are the means around their 10% and 90% points. Its count includes its share of the bonds, so a formally empty shell has one too.", "What a shell has below the lowest energy that is counted, as in the 2s bands of N, O and F, is left out, so its count can be short.", "Energies are from the valence-band top, and states are counted down to −12 eV. A shell may have gaps between its marks, so its centre is a mean and needn't be a level. Weight in a distant band can pull a mark far out, and the centre too.", "The shares of the highest filled and the lowest empty state are means over any states that are degenerate with them. Those within 0.3 eV can differ, since a flatter band nearby can outweigh that state.", "The remaining notes are on the crystal's structure and ground state.", "The gap in r²SCAN is typically 20 to 30% too narrow, by our tests."], "caution": "Some of these results are doubtful; see the notes after them.", "values": {"filled_shells": {"Si 3p": {"electrons_per_atom": 0.9, "centre_eV": -4.63, "lower_mark_eV": -6.8, "upper_mark_eV": -1.9}, "O 2p": {"electrons_per_atom": 5.2, "centre_eV": -2.76, "lower_mark_eV": -6.8, "upper_mark_eV": -0.5}}, "shares_within_0.3_eV_of_the_valence_band_top_percent": {"O 2p": 98, "Si 3p": 1, "the rest": 1}, "shares_within_0.3_eV_of_the_conduction_band_bottom_percent": {"Si 3p": 6, "O 2p": 3, "the rest": 91}, "shares_of_the_highest_filled_state_percent": {"O 2p": 99, "the rest": 1}, "shares_of_the_lowest_empty_state_percent": {"O 2p": 2, "the rest": 98}}, "structure": {"cell": {"a": 8.524, "b": 4.939, "c": 9.796, "beta": 124.09}, "sites": [["Si", "4e", 0.1241, 0.107, 0.2876], ["Si", "4e", 0.374, 0.2414, 0.6628], ["O", "4e", 0.057, 0.7041, 0.768], ["O", "4e", 0.1988, 0.1602, 0.1708], ["O", "4e", 0.2959, 0.164, 0.4754], ["O", "4e", 0.4723, 0.5197, 0.2796]], "relaxed_in": "r²SCAN", "starting_structure": "a calculated one from the Materials Project"}, "ground_state": {"method": "r²SCAN", "program": "our DFT code", "energy_above_hull_meV_per_atom": 8, "magnetic_order": "none"}, "notes_on_the_results": {"notes": ["The rest of the states lies in shells that aren't named, such as most elements' outer s, or in no orbital, as between the atoms. At the conduction-band bottom it is so large that the named shells are a poor description.", "The remaining notes are on the crystal's structure and ground state.", "The crystal lies 8 meV per atom above another structure of this formula, a measured one (COD 9005017) in space group P3_221."]}, "run_times": {"this_property": ["Our DFT code, r²SCAN single point with density of states (24 atoms, 60 k-points, 539-point k-mesh for the density of states): 29 s on 16 vCPUs (AMD EPYC)."]}}